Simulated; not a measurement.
{"formula": "Rb2NiRh3F12", "space_group": "R-3m", "property": "orbital make-up of the electronic states", "method": {"name": "r²SCAN+U (U = 2.4 eV on Ni), with Löwdin's projections of the states", "program": "our DFT code", "known_error": "In our tests on eleven compounds of Cr to Ni, VASP's U, which acts on other orbitals than our DFT code's, gave the d states 1 to 9 points more of the valence edge, in one made the lowest empty state another band's, and moved the d states' centre up by up to 0.4 eV and the anion's p down by up to 0.6 in the five where those were compared, while another choice of orbitals often changes a share by 10 to 60% of itself."}, "notes": ["Our DFT code projects the states on free atoms' orbitals, made orthogonal by Löwdin's method, and our own script averages over energy, so counts and shares are approximate.", "A shell's centre is the mean energy of the middle 80% of its filled states, over all its element's atoms, and its marks are the means around their 10% and 90% points. Its count includes its share of the bonds, so a formally empty shell has one too.", "What a shell has below the lowest energy that is counted, as in the 2s bands of N, O and F, is left out, so its count can be short.", "Energies are from the Fermi level, and states are counted down to −12 eV, or −17 for Rb 4p. A shell may have gaps between its marks, so its centre is a mean and needn't be a level. Weight in a distant band can pull a mark far out, and the centre too.", "The U lowers the filled states of the shell that it acts on and raises the empty ones, so these figures depend on its size.", "Densities of states are of both spins, and are converged to about 5%, except beside narrow peaks and in dips. Those at the Fermi level are averaged over about 0.1 eV, so beside a steep edge they take in its tail.", "The empty d shell of Rb isn't projected on, though those of Ca, Sr and Ba are. So the other atoms' figures take in part of that weight, and can read up to about a fifth higher than they would beside one of those three.", "The rest of the states lies in shells that aren't named, such as most elements' outer s, or in no orbital, as between the atoms. Most metals' empty p shells aren't projected on, so their neighbours' counts and shares take in part of that weight.", "These states are calculated without spin–orbit coupling, which would split Rb 4p.", "The remaining notes are on the crystal's structure and ground state.", "r²SCAN+U can choose the wrong magnetic order, or give one to a crystal that really has none."], "caution": "The crystal's structure or ground state is in some doubt; see the notes after the results.", "values": {"filled_shells": {"Rb 4p": {"electrons_per_atom": 6.0, "centre_eV": -11.4, "lower_mark_eV": -11.5, "upper_mark_eV": -11.3}, "Ni 3d": {"electrons_per_atom": 8.1, "centre_eV": -4.36, "lower_mark_eV": -7.6, "upper_mark_eV": -3.2}, "Rh 4d": {"electrons_per_atom": 7.2, "centre_eV": -2.97, "lower_mark_eV": -7.7, "upper_mark_eV": -1.4}, "F 2p": {"electrons_per_atom": 5.6, "centre_eV": -6.22, "lower_mark_eV": -8.0, "upper_mark_eV": -4.2}}, "states_at_the_fermi_level_per_eV_per_atom": 0.27, "mean_states_per_eV_per_atom_in_ranges_from_the_fermi_level": {"−1.5 to 0 eV": 0.12, "−0.3 to 0 eV": 0.18, "0 to 0.3 eV": 0.12, "0 to 1.5 eV": 0.32}, "shares_at_the_fermi_level_percent": {"Rh 4d": 72, "F 2p": 21, "the rest": 6}, "states_at_the_fermi_level_per_eV_per_atom_of_its_element": {"Ni 3d": 0.011, "Rh 4d": 1.17, "F 2p": 0.086}}, "structure": {"cell": {"a": 7.391, "c": 17.79}, "sites": [["Rb", "6c", 0, 0, 0.3649], ["Ni", "3a", 0, 0, 0], ["Rh", "9d", 0.5, 0, 0.5], ["F", "18h", 0.1328, 0.8672, 0.9422], ["F", "18h", 0.135, 0.865, 0.1963]], "relaxed_in": "r²SCAN+U (U = 2.4 eV on Ni)", "starting_structure": "a calculated one from the Alexandria database"}, "ground_state": {"method": "r²SCAN+U", "program": "our DFT code", "energy_above_hull_meV_per_atom": 33, "magnetic_order": "ferromagnetic", "kind_of_order_is_decided_in_this_method": false}, "notes_on_the_results": {"notes": ["Within 1.5 eV of the Fermi level the density of states, per eV and atom and averaged over about 0.1 eV, is highest (0.90) at the lower end of that range. Unaveraged, it is under 0.002, as in a gap or a very light band, from about −1.17 to −0.12 eV.", "The remaining notes are on the crystal's structure and ground state.", "The magnetic order is undecided, since the lowest states are too close to rank with confidence.", "The electrons with a U may settle in several states, and this is the lowest that a search found in this cell.", "The ground state's Fermi level lies about 0.1 eV above a gap of about 1.1 eV, with 1 electron between them for every 18 atoms.", "The crystal comes out as a metal with its U, which suits insulators: a U favours moments, and an order of charges or orbitals that would open a gap can be missed."]}, "run_times": {"this_property": ["Our DFT code, r²SCAN+U single point with density of states (18 atoms, 6×6×6 k-mesh, 11×11×11 k-mesh for the density of states, spin-polarised): 67 s on 16 vCPUs (Intel Xeon)."]}}